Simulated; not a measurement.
{"formula": "SrAl2Se4", "space_group": "Cccm", "property": "point defect", "of": {"defect": "Tb on Sr's site"}, "method": {"name": "r²SCAN+rVV10 supercell at one k-point, searched from several starting structures in PBEsol, corrected for its size, and set against HSE06's band edges, with the 4f electrons of Tb held in the core, as many as Tb³⁺ has", "program": "VASP 6.6.1, with our DFT code for the band edges and the permittivity, and pydefect 0.10.1 for the correction", "known_error": "This sort of defect wasn't checked systematically, but donors' levels deeper than 0.1 eV were 0.4 eV from measured ones on average, and anion vacancies' 0.6 eV; any level at which the 4f shell of Tb gains or loses an electron is missing, and so is any charge that needs one; formation energies were 0.5 eV off for Schottky and Frenkel pairs, nearly all in halides, and a like calculation of neutral oxygen vacancies was 0.8 eV off."}, "notes": ["Charges from +1 to −3 were calculated, in a supercell of 56 atoms whose images lie 12.4 Å apart. There, at one mean-value k-point, away from Γ, VASP relaxed 21 defect structures with PBEsol, and then, with r²SCAN+rVV10, the best at each charge that the defect held. A relaxation stops, often at its first step in the second functional, once it is predicted to gain under 4 meV more in the first or 8 meV in the second, and that gain is counted. One that runs out of steps may have up to 50 meV left. The size correction (after Kumagai and Oba) uses a static permittivity of 7.9 to 9.6 by axis.", "The remaining notes are on the crystal's structure and ground state.", "The gap in r²SCAN+rVV10 is typically 20 to 30% too narrow, by our tests."], "caution": "Some of these results are doubtful; see the notes after them.", "values": {"host_band_gap_eV": 4.1, "stable_charges": [1, 0, -1, -2], "transition_levels": [{"charges": "+1/0", "above_valence_band_eV": 3.18, "below_conduction_band_eV": 0.92}, {"charges": "0/-1", "above_valence_band_eV": 3.83, "below_conduction_band_eV": 0.27}, {"charges": "-1/-2", "above_valence_band_eV": 4.08, "below_conduction_band_eV": 0.02}], "formation_energy_with_fermi_level_at_valence_band_top_eV": {"+1": -1.64, "0": 1.54, "-1": 5.37, "-2": 9.45, "-3": 13.85}, "formation_energy_with_fermi_level_in_mid_gap_eV": 0.41, "growth_for_these_energies": {"favours_the_defect": "most", "chemical_potentials_from_elements_at_0_K_eV": {"Tb": -3.04, "Sr": -3.63}, "in_equilibrium_with": ["elemental Al", "solid Al₂Se₃ (structure by analogy)", "solid Tb₉Al₅Se₂₁ from the Materials Project"]}, "unpaired_electrons_outside_4f_shells": {"+1": 0, "0": 1, "-1": 0, "-2": 1}, "capture_of_a_carrier": {"charge_before": 0, "captures": "hole", "zero_phonon_line_eV": 3.18, "relaxation_energy_eV": 0.2, "mean_phonon_energy_meV": null, "huang_rhys_factor": null, "classical_barrier_to_nonradiative_capture_eV": null, "emission_peak_if_radiative_eV": 2.97, "emission_width_at_300_K_eV": 0.24}}, "structure": {"cell": {"a": 6.204, "b": 10.927, "c": 10.959}, "sites": [["Sr", "4a", 0, 0, 0.25], ["Al", "8l", 0.001, 0.2591, 0], ["Se", "8k", 0.25, 0.25, 0.1672], ["Se", "8l", 0.2365, 0.9167, 0]], "relaxed_in": "r²SCAN+rVV10", "starting_structure": "a calculated one from the Materials Project"}, "ground_state": {"method": "r²SCAN+rVV10", "program": "our DFT code", "energy_above_hull_meV_per_atom": 0, "magnetic_order": "none"}, "notes_on_the_results": {"notes": ["Aligned by the mean electrostatic potential, HSE06's valence-band top lies 0.32 eV below r²SCAN+rVV10's, and its conduction-band bottom 0.16 eV above r²SCAN+rVV10's, whose gap is 3.62 eV with the supercell's settings. Unless it is said below, a deep level stays put while those edges move, so its depth changes by that edge's shift.", "At a charge of +1, it has 8 Se at 3.08 to 3.12 Å and 4 Al at 3.88 Å, where Sr had 8 Se at 3.24 to 3.27 Å and 4 Al at 3.94 Å. At a charge of 0, with one unpaired electron and 84% of the atoms' spin on one Tb, it has 8 Se at 3.13 to 3.19 Å and 4 Al at 3.90 Å, where Sr had 8 Se at 3.24 to 3.27 Å and 4 Al at 3.94 Å. At a charge of −1, it has 3 Al at 2.91 to 4.06 Å and 5 Se at 2.91 to 3.17 Å, where Sr had 8 Se at 3.24 to 3.27 Å and 4 Al at 3.94 Å (of which 1 Al is now 4.44 Å away and 3 Se are now 3.58 to 3.75 Å away), and lies 0.6 Å off the site, and one Se atom has moved 0.7 Å off its site. At a charge of −2, with one unpaired electron and 72% of the atoms' spin on one Tb, it has 3 Al at 2.77 to 4.13 Å and 5 Se at 2.88 to 3.26 Å, where Sr had 8 Se at 3.24 to 3.27 Å and 4 Al at 3.94 Å (of which 1 Al is now 4.71 Å away and 3 Se are now 3.74 to 3.98 Å away), and lies 0.9 Å off the site, and one Se atom has moved 0.8 Å off its site.", "At a charge of −3 it or the atoms near it can rearrange, but the best such structure that was found misses being stable by 0.30 eV where it comes nearest: it has 4 Se at 2.77 to 3.07 Å and 3 Al at 2.94 to 4.06 Å, where Sr had 8 Se at 3.24 to 3.27 Å and 4 Al at 3.94 Å (of which 1 Al is now 4.33 Å away and 4 Se are now 3.47 to 3.76 Å away), and lies 0.6 Å off the site, and one Se atom has moved 1.1 Å off its site.", "At a charge of 0 the defect can capture a hole from the valence-band top, which frees 3.18 eV. The atoms then move, by 2.1 amu^½ Å in mass-weighted distance, and give 0.20 eV to phonons, so the emission peaks at 2.97 eV. Of that relaxation, 0.13 eV is the correction for the cell's size, mostly for the ions' polarisation beyond it. The motion and its forces are only those within the cell. They relax too little within the cell for the phonons' energy to be told from noise, but by a classical estimate the band is 0.24 eV wide at half its height at 300 K. As it came, that energy is 32 meV, for a Huang–Rhys factor of 6.3, which is only for information. The two states' parabolas cross 10.9 eV up, which is the classical barrier to capture without light. Any error in HSE06's gap passes into these energies. This isn't the light of a transition within Tb's own d or f shells, which wasn't calculated. With so little relaxation the barrier can't be told from noise either. In our tests in GaN, this method's emission peaks were 0.15 to 0.9 eV too low.", "The 4f electrons of Tb are held in the core, so any band edge, level or trapping that they would bring is left out. That near the conduction-band bottom, and at so high a charge, (−1/−2) may not lie in the gap at all, given the error of the correction for the cell's size.", "With the Fermi level less than 1.64 eV above the valence-band top its energy is below zero, so it would form until it had pushed the Fermi level back.", "The level (−1/−2) lies inside r²SCAN's own conduction band, and would leave the gap if it moved with that edge to HSE06's. Only the nearest neighbours are listed, so longer bonds may be left out. HSE06 often makes so wide a gap too narrow, by a few tenths of an eV or, in the widest, by over 2 eV, so levels may lie further from one edge or both than is given, and one just inside the true gap may be missed. The edges' error also passes into the formation energies of charged states, and of those with a shallow or localised carrier."]}, "run_times": {"this_property": ["Our DFT code, r²SCAN single point, 2 runs (14 atoms): 10 s (32 k-points) and 17 s (108 k-points) on 4 vCPUs (AMD EPYC).", "Our DFT code, r²SCAN single point with band energies (14 atoms, 32 k-points, bands at 57 k-points): 11 s on 16 vCPUs (AMD EPYC).", "Our DFT code, r²SCAN single point with band energies (14 atoms, 32 k-points, bands at 26 k-points): 15 s on 4 vCPUs (AMD EPYC).", "Our DFT code, HSE06 single point with band energies (14 atoms, 18 k-points, bands at 5 k-points): 47 s on 16 vCPUs (AMD EPYC).", "Our DFT code, r²SCAN single point with band energies (14 atoms, 75 k-points, bands at 4 k-points): 9 s on 4 vCPUs (AMD EPYC).", "Our DFT code, r²SCAN DFPT Γ-point phonons, permittivity and Born charges with their ground state (14 atoms, 32 k-points, further k-points of its own for the field's response): 22 s on 16 vCPUs (AMD EPYC).", "pydefect, finite-size charge corrections, 25 runs: 1 to 3 s each on 4 vCPUs (AMD EPYC), summing to 54 s.", "Its runs, timed or not, include those on the perfect crystal, and any on an element, but not those behind its hull of competing phases."]}}